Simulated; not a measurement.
{"material": "amorphous Zr₃₆La₂₆Si₂₆Al₁₂ oxide", "nominal_atomic_percent": {"Al": 4.27, "La": 9.25, "O": 64.41, "Si": 9.25, "Zr": 12.81}, "how_its_cells_were_made": "The learned potential PET-MAD-S 1.6 cooled 6 melts of about 101 atoms (starting temperature 3700 to 4400 K) at 82 to 97 K/ps, with its pressure corrected to DFT's, to 45% of their starting temperature, and then to 300 K in a few ps. VASP, in r²SCAN+rVV10 without spin, then relaxed each glass's atoms and volume at 0 K. Springs kept the hot anions from pairing. So fast a quench leaves more disorder than a real glass has, and the composition may really crystallise or unmix.", "cell": "Number 1 of 6. One cell's values scatter about the glass's.", "atoms_in_the_cell": {"Al": 4, "La": 10, "O": 65, "Si": 9, "Zr": 13}, "structure": {"method": "A learned potential's quench, last relaxed in r²SCAN+rVV10 by our DFT code.", "cubic_cell_side_angstrom": 10.996, "positions_angstrom": {"Al": [[9.89, 9.27, 6.64], [7.66, 7.55, 8.1], [9.36, 3.4, 10.87], [4.14, 9.1, 8.84]], "La": [[9.14, 5.55, 2.5], [1.97, 10.86, 3.35], [2.31, 0.61, 10.55], [9.7, 0.35, 9.12], [6.86, 10.89, 0.33], [1.85, 3.43, 7.69], [0.61, 6.49, 5.23], [4.81, 5.96, 7.84], [9.09, 4.24, 7.72], [3.71, 4.69, 3.69]], "O": [[5.51, 1.28, 7.68], [1.48, 3.42, 2.99], [2.61, 6.92, 6.57], [9.38, 10.32, 0.42], [0.4, 1.64, 4.33], [10.8, 2.95, 6.21], [7.38, 5.59, 4.46], [5.98, 1.27, 2.48], [3.42, 0.78, 1.67], [4.21, 9.61, 4.07], [5.84, 7.58, 0.82], [10.33, 3.7, 1.4], [8.31, 0.84, 7.04], [3.25, 7.63, 9.0], [6.22, 5.19, 1.74], [1.69, 3.1, 0.34], [4.96, 9.0, 7.2], [10.59, 9.83, 2.8], [6.69, 8.33, 4.6], [8.49, 1.86, 0.88], [5.7, 3.53, 4.72], [8.73, 1.12, 3.81], [7.06, 6.69, 6.7], [9.3, 9.75, 5.08], [0.43, 5.45, 7.41], [4.62, 9.56, 10.5], [8.35, 9.06, 7.51], [3.57, 2.72, 9.65], [3.05, 10.42, 8.54], [5.09, 4.88, 10.14], [5.41, 9.81, 1.86], [4.32, 3.64, 7.16], [1.61, 10.01, 1.18], [6.34, 7.27, 9.19], [6.81, 4.22, 8.29], [4.95, 6.5, 5.21], [1.95, 4.12, 5.27], [2.81, 1.43, 6.36], [0.42, 1.35, 1.61], [2.11, 9.61, 5.64], [0.51, 9.99, 9.79], [8.92, 6.54, 8.72], [6.1, 2.07, 10.72], [0.77, 7.32, 1.68], [7.88, 4.3, 0.17], [2.4, 5.24, 9.25], [10.57, 4.57, 4.2], [0.08, 7.36, 10.01], [3.79, 1.87, 3.96], [4.46, 3.24, 1.77], [0.09, 8.07, 7.02], [2.85, 5.58, 1.54], [9.4, 2.56, 9.33], [2.52, 6.98, 3.71], [3.33, 8.13, 1.46], [7.11, 10.63, 9.17], [1.08, 1.39, 8.59], [10.21, 4.84, 10.07], [8.05, 9.76, 2.76], [9.58, 7.52, 3.74], [8.2, 3.22, 5.67], [5.98, 0.35, 5.34], [7.86, 3.55, 3.08], [10.67, 10.85, 6.89], [8.8, 6.82, 0.34]], "Si": [[9.33, 9.11, 3.6], [0.63, 3.32, 4.6], [4.71, 8.7, 0.9], [4.41, 1.74, 2.46], [6.55, 6.83, 5.17], [9.78, 6.38, 10.1], [2.3, 7.04, 2.06], [7.27, 3.89, 4.55], [0.76, 2.96, 1.63]], "Zr": [[5.53, 2.87, 8.98], [6.74, 10.66, 7.25], [9.56, 1.4, 5.55], [0.09, 9.05, 0.51], [3.7, 8.39, 5.55], [1.4, 6.97, 8.36], [9.56, 0.66, 2.1], [4.69, 2.01, 5.9], [6.15, 10.13, 3.72], [3.21, 4.37, 10.83], [1.73, 0.01, 7.22], [6.67, 6.05, 10.93], [6.66, 3.21, 1.43]]}}, "density": {"method": "The volume that VASP's r²SCAN+rVV10 gave after the learned potential's quench.", "known_error": "It was 4% from the measured density (root mean square) in 45 oxide glasses and dense films.", "g_per_cm3": 4.97}, "thermal_conductivity": {"method": "Calculated by the harmonic theory of Allen and Feldman, in r²SCAN+rVV10 without spin, by our plane-wave PAW DFT code. That relaxed the cell's atoms again at its volume, to 0.003 eV/Å, and found its force constants by perturbation theory, at 500 eV and Γ. They were interpolated to 4×4×4 wavevectors, with the long-ranged forces of the Born charges. A mode's diffusivity sums its couplings to the others by the heat flux, and we gave that sum's delta function a Gaussian's standard deviation of 1.1 meV, which is four spacings of the lower half of the modes. The modes have Bose–Einstein statistics, and the structure is frozen at every temperature. Anharmonicity, the long free paths of sound waves, any electrons' heat and a film's interfaces are left out.", "known_error": "It usually reads low, and it failed its check on films. For about 55 bulk oxide glasses at room temperature, it gave a median 0.8 of the measured value, and 0.65 to 1.1 for eight in ten. About a quarter of those were measured as diffusivities, which we multiplied by our own heat capacities. For 19 oxide and nitride films the median was 0.8 too, but that range was 0.5 to 1.6, and it predicted the changes between one laboratory's films no better than assuming none. In–Zn and In–Ga–Zn oxides read 0.45 to 0.75, and no oxide of Hf or Zr could be checked. Other temperatures are nearly unchecked, and the cold values can be much lower still, as Si₃N₄'s was at 100 K.", "at_300_k_w_per_m_k": 0.825, "along_x_y_and_z_at_300_k_w_per_m_k": [0.77, 0.807, 0.897], "by_temperature_w_per_m_k": {"100 K": 0.419, "150 K": 0.578, "200 K": 0.69, "250 K": 0.769, "300 K": 0.825, "400 K": 0.895, "500 K": 0.935, "600 K": 0.959}}, "dielectric_response": {"method": "Perturbation theory in r²SCAN+rVV10 by our DFT code, on a shifted 2×2×2 mesh, with the ions' part from the harmonic modes at Γ. One soft mode can dominate that part in a cell.", "known_error": "These weren't themselves checked against measurements. In 356 oxide cells both constants were a median 2% above those of a method in VASP, whose static constant erred by about 25% against measured oxides. That one was 1.6 to 1.8 times too high for five of nine films with much La or Zr, and only 0.4 to 0.6 of the four highest measured constants, those of Nb₂O₅, SrTa₂O₆, LaLuO₃ and a bismuth borate.", "electronic_dielectric_constant": 3.81, "static_dielectric_constant": 16.6, "mean_born_charges_e": {"Al": 2.91, "La": 4.11, "O": -2.27, "Si": 3.43, "Zr": 4.93}}, "run_times": ["r²SCAN+rVV10 relaxation, perturbation theory with a field and Allen–Feldman sums in our DFT code (101 atoms): 591 s on 16 vCPUs (AMD EPYC)."]}